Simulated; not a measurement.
{"property": "formation energy and charge levels of a defect in a 2D semiconductor or insulator", "host": "monolayer ZrSe₂ (1T)", "formula": "ZrSe2", "defect": "Zn on a site of Zr", "symbol": "Zn_Zr", "series": ["Atoms on a site of Zr, in monolayer ZrSe₂, with what is put in changing", "Monolayers with Zn on the site of a cation, with the host changing"], "method": "Plane-wave PAW DFT in our DFT code, on a free-standing monolayer that repeats only in its plane, with no symmetry and no vibrations. r²SCAN+rVV10 made 82 rough relaxations in a cell of 36 sites at one k-point, from different sites, remade bonds, random moves and net spins, and from the lowest neutral shapes among 120 relaxations in a learned potential. The search had no starts from the learned potential PET-MAD. In 3,051 other cases its starts gave a neutral form over 0.1 eV (4% of a typical gap) below the other first starts' in 1.0%, and such a form of another defect in 2.4%. That test covered only neutral states. r²SCAN+rVV10 relaxed the lowest few at each charge in the main cell of 108 sites at Γ, and HSE06, which has no dispersion here, relaxed the lowest few of those, and each charge's shape at the next. r²SCAN+rVV10 also tried HSE06's lowest. rev-vdW-DF2 relaxed only r²SCAN+rVV10's lowest, or failing that HSE06's. Each of these three functionals has its own lattice, which is held. Forces were brought under 0.025 eV/Å. The charges from −2 to +2 were tried. The screened hybrid is a single point on HSE06's structure. It is r²SCAN with a share of exact exchange that follows the sheet's calculated screening, from 7% at short range to 100% at long range. Spin–orbit coupling is only in the values that name it, which are single points with any moment along the normal. Each listed charge's lowest state in the main cell was tested by our DFT code's search for lower electronic states. A charged cell is corrected to a lone defect by our own form of the dielectric-slab correction (after Komsa and others, Phys. Rev. X 4, 031044), with r²SCAN+rVV10's static polarisabilities and the far atoms' potentials.", "lab_check_and_known_error": "This kind missed its lab check for levels, sites and ionisation energies, and passed it for the type of doping. The levels were measured by tunnelling in Mo and W dichalcogenides on substrates, while these sheets are free, and are themselves uncertain by 0.1 to 0.35 eV. With spin–orbit shifts added, HSE06's one-electron levels missed 21 measured depths by 0.30 eV on average (14% of the gap, against a mark of 10%), mostly by being shallower, and ordered 87% of clearly different pairs rightly. Its charge transition levels missed 12 by 0.29 eV (15%), the screened hybrid's by 0.27 (14%), and both ordered only 55% rightly. HSE06 had the measured type of doping in 24 of 26 cases, and the site, shape or spin in 10 of 14, some of them measured on thicker crystals, and two hosts' ionisation energies missed by 3% on average. Before doubtful measurements were set aside those were 25 of 29, 10 of 15 and, for three hosts, 6%. No formation energy was checked against a measurement. In r²SCAN+rVV10, and mostly in Mo and W dichalcogenides, a cell about twice as large moved formation energies and levels by 0.02 eV on average (under 1% of the mean energy or gap), though a shallow carrier's can move by 0.2. In that functional VASP repeated 49 formation energies to 0.02 eV on average (0.7% of their mean size), and 99 levels to under 0.01 eV (0.3% of the gap). In 59 cases from across this kind, a search with three times the starts found an HSE06 state that was over 0.1 eV lower (4% of a typical gap) at 10 of 195 charges, by up to 0.85 eV, though at none in a Mo or W dichalcogenide.", "definitions": "A defect counts as named while its guests stay near their sites and no other atom leaves its own by most of a bond. Other defects of the same atoms, such as swaps, weren't searched in full. Charge transition levels are thermodynamic, between the lowest shapes and spins found at each charge, and include the weakly screened energy of charging a sheet in vacuum. Of the band gaps, only the screened hybrid's and G₀W₀'s have that energy too, so a level just beyond another method's edge (a negative depth) can be inside a free sheet's gap. The screened hybrid's depths can be a few tenths of an eV too large, as its gap is mostly wider than G₀W₀'s and lacks spin–orbit coupling. A substrate or a dielectric would narrow the gap, and make donors and acceptors shallower. A carrier spreads over the cell if its mean weight on the outer half of the atoms is over 60% of that on all. A charge that is only such a carrier isn't counted, and a method that doesn't hold a charge has no value for its levels. A defect that is positive at mid-gap acts as a donor, and one that is negative as an acceptor, while a neutral one may still be a deep trap. There two charges are given where a level lies within 0.1 eV, and a neutral defect's spread carrier counts as given up. The screening length is 2π times the in-plane polarisability. One-electron levels are Kohn–Sham eigenvalues above that method's valence band, aligned by the far atoms with no charge correction. They're among the ten bands on either side of the last filled one, less those that spread over the cell. Without spin or spin–orbit coupling each holds two electrons. HSE06's solid reservoirs have r²SCAN+rVV10's cells, which are scaled to its own minimum unless they hold layers, chains or molecules. In a limit that is rich in one of the host's elements, the monolayer sets the other's, and no further compound is considered. A method in which the monolayer is unstable against its elements has no such limits. Heights count from the bent sheet, and nearest atoms are in Å from the defect's middle, with z along the normal. Moments are Hirshfeld's. A small v is a vacancy.", "notes": ["Zn_Zr(+2) is counted, in r²SCAN+rVV10 and the runs that start from it, with another shape. There: One Se lies 0.15 Å along the normal and 1.23 Å sideways from a site of Zr, with 2 Se at 2.38 Å, 1 Zn at 2.47 Å and 2 Zr at 3.12 Å. From it, that site's other neighbours are 3 Se at 3.69 and 3.83 (×2) Å. One Zn lies 0.71 Å along the normal and 1.02 Å sideways from a site of Zr, with 4 Se at 2.37 (×2) and 2.47 (×2) Å and 2 Zr at 3.06 Å. A site of Se is empty, and around it Zr–Zr is 4.19 Å, against 3.79 Å in the perfect sheet. Those two sites are 2.69 Å apart. The sheet bends by 0.3 Å across the cell.", "Zn_Zr(-1) is counted, in r²SCAN+rVV10 and the runs that start from it, with another shape. There: One Zn lies on a site of Zr, with 6 Se at 2.70 Å.", "Zn_Zr(-2) is counted, in r²SCAN+rVV10 and the runs that start from it, with another shape. There: One Zn lies on a site of Zr, with 6 Se at 2.70 (×5) and 2.71 Å.", "In HSE06 the charge +2 is stable over less than 0.15 eV, which is within the method's error."], "host_values": {"lattice_constants_Å": {"HSE06": [3.792], "r²SCAN+rVV10": [3.793], "rev-vdW-DF2": [3.777]}, "bonds_in_HSE06_Å": {"Zr–Se": [2.69]}, "band_gap_eV": {"HSE06": 1.21, "screened hybrid": 1.82, "r²SCAN+rVV10": 0.84, "rev-vdW-DF2": 0.46, "r²SCAN+rVV10 with spin–orbit coupling": 0.69, "G₀W₀ from r²SCAN, on HSE06's structure": 1.74}, "valence_band_from_the_vacuum_eV": {"HSE06": -6.18, "screened hybrid": -6.5, "r²SCAN+rVV10": -5.99, "rev-vdW-DF2": -5.76, "r²SCAN+rVV10 with spin–orbit coupling": -5.83}, "static_screening_length_in_r²SCAN+rVV10_Å": 169.1, "carriers_trapped_by_the_perfect_sheet": {"about": "In the same cells and methods, the sheet with no defect was searched for a pair of holes or of electrons that traps itself, from joined atoms and broken bonds, and in HSE06 for a single carrier, from a few distortions. A positive depth means that they are lower trapped than in the band, and a negative one that the state is metastable. No barrier to trapping was calculated, and none of this was checked against a measurement.", "states": [{"carriers": "two holes", "structure_in_HSE06": "Of the host's atoms, these have drawn together: Se–Se from 3.79 to 2.39 Å. Of the host's atoms, these have drawn apart: Se–Zr from 2.69 to 3.69 Å (×2). The sheet bends by 0.3 Å across the cell.", "transition": "(+2/0)", "above_the_valence_band_eV": {"HSE06": -0.48, "screened hybrid": -0.25, "r²SCAN+rVV10": -0.73}}]}, "formation_energy_eV_per_formula_unit": {"HSE06": -4.71, "r²SCAN+rVV10": -4.49, "rev-vdW-DF2": -3.9}}, "formation_energy_when_neutral_eV": {"caution": "Some of these results are doubtful; see the notes after them.", "from hcp Zn and hcp Zr": {"HSE06": 4.64, "r²SCAN+rVV10": 4.79, "rev-vdW-DF2": 4.25}, "on the two limits": "They are lower bounds, since a guest's own compounds with the host's elements may form first, which can raise them by several eV.", "Zr-rich, with Zn from hcp Zn": {"HSE06": 4.64, "r²SCAN+rVV10": 4.79, "rev-vdW-DF2": 4.25}, "Se-rich, with Zn from hcp Zn": {"HSE06": -0.07, "r²SCAN+rVV10": 0.3, "rev-vdW-DF2": 0.35}, "notes_on_the_results": {"caution": ["The defect overlaps its images, so this value depends on the cell's size. In r²SCAN+rVV10 it moves by +0.14 eV from Γ to the zone's boundary."]}}, "charge_with_the_Fermi_level_at_mid_gap": {"HSE06": "0 or -2", "screened hybrid": "0 or -2", "r²SCAN+rVV10": "0 or -2", "rev-vdW-DF2": "0 or -1"}, "charges_stable_within_the_gap": {"HSE06": [2, 0, -2], "screened hybrid": [2, 0, -2]}, "charge_transition_levels": [{"transition": "(+2/+1)", "from_the_vacuum_eV": {"HSE06": -5.91, "screened hybrid": -6.06}, "above_the_valence_band_eV": {"HSE06": 0.26, "screened hybrid": 0.44}, "below_the_conduction_band_eV": {"HSE06": 0.94, "screened hybrid": 1.39}, "notes_on_the_results": {"caution": ["At the charge +2, r²SCAN+rVV10 has another shape or spin than HSE06, and rev-vdW-DF2 starts from that. In HSE06 the charge +1 is never the lowest (negative U)."]}}, {"transition": "(+1/0)", "from_the_vacuum_eV": {"HSE06": -6.34, "screened hybrid": -6.38}, "above_the_valence_band_eV": {"HSE06": -0.16, "screened hybrid": 0.12}, "below_the_conduction_band_eV": {"HSE06": 1.37, "screened hybrid": 1.7}, "notes_on_the_results": {"caution": ["In HSE06 the charge +1 is never the lowest (negative U)."]}}, {"transition": "(0/-1)", "caution": "Some of these results are doubtful; see the notes after them.", "from_the_vacuum_eV": {"HSE06": -5.27, "screened hybrid": -5.41, "r²SCAN+rVV10": -5.57, "rev-vdW-DF2": -5.63, "r²SCAN+rVV10 with spin–orbit coupling": -5.71}, "above_the_valence_band_eV": {"HSE06": 0.91, "screened hybrid": 1.08, "r²SCAN+rVV10": 0.42, "rev-vdW-DF2": 0.13, "r²SCAN+rVV10 with spin–orbit coupling": 0.12}, "below_the_conduction_band_eV": {"HSE06": 0.3, "screened hybrid": 0.74, "r²SCAN+rVV10": 0.42, "rev-vdW-DF2": 0.32, "r²SCAN+rVV10 with spin–orbit coupling": 0.57}, "notes_on_the_results": {"caution": ["In r²SCAN+rVV10, rev-vdW-DF2 and r²SCAN+rVV10 with spin–orbit coupling a carrier spreads over the cell, unlike in HSE06. At the charge -1, r²SCAN+rVV10 has another shape or spin than HSE06, and rev-vdW-DF2 starts from that. In HSE06 the charge -1 is never the lowest (negative U)."]}}, {"transition": "(-1/-2)", "caution": "Some of these results are doubtful; see the notes after them.", "from_the_vacuum_eV": {"HSE06": -5.72, "screened hybrid": -5.77, "r²SCAN+rVV10": -5.58, "rev-vdW-DF2": -5.34, "r²SCAN+rVV10 with spin–orbit coupling": -5.42}, "above_the_valence_band_eV": {"HSE06": 0.46, "screened hybrid": 0.72, "r²SCAN+rVV10": 0.41, "rev-vdW-DF2": 0.42, "r²SCAN+rVV10 with spin–orbit coupling": 0.41}, "below_the_conduction_band_eV": {"HSE06": 0.75, "screened hybrid": 1.1, "r²SCAN+rVV10": 0.43, "rev-vdW-DF2": 0.04, "r²SCAN+rVV10 with spin–orbit coupling": 0.28}, "notes_on_the_results": {"caution": ["The defect overlaps its images, so this value depends on the cell's size. In r²SCAN+rVV10 it moves by -0.13 eV from Γ to the zone's boundary. In r²SCAN+rVV10, rev-vdW-DF2 and r²SCAN+rVV10 with spin–orbit coupling a carrier spreads over the cell, unlike in HSE06. At the charge -1, r²SCAN+rVV10 has another shape or spin than HSE06, and rev-vdW-DF2 starts from that. At the charge -2, r²SCAN+rVV10 has another shape or spin than HSE06, and rev-vdW-DF2 starts from that. In HSE06 the charge -1 is never the lowest (negative U)."]}}, {"transition": "(+2/0)", "caution": "Some of these results are doubtful; see the notes after them.", "from_the_vacuum_eV": {"HSE06": -6.13, "screened hybrid": -6.22, "r²SCAN+rVV10": -6.19, "rev-vdW-DF2": -6.14, "r²SCAN+rVV10 with spin–orbit coupling": -6.19}, "above_the_valence_band_eV": {"HSE06": 0.05, "screened hybrid": 0.28, "r²SCAN+rVV10": -0.21, "rev-vdW-DF2": -0.38, "r²SCAN+rVV10 with spin–orbit coupling": -0.36}, "below_the_conduction_band_eV": {"HSE06": 1.16, "screened hybrid": 1.54, "r²SCAN+rVV10": 1.05, "rev-vdW-DF2": 0.84, "r²SCAN+rVV10 with spin–orbit coupling": 1.05}, "notes_on_the_results": {"caution": ["At the charge +2, r²SCAN+rVV10 has another shape or spin than HSE06, and rev-vdW-DF2 starts from that."]}}, {"transition": "(0/-2)", "caution": "Some of these results are doubtful; see the notes after them.", "from_the_vacuum_eV": {"HSE06": -5.49, "screened hybrid": -5.59, "r²SCAN+rVV10": -5.57, "rev-vdW-DF2": -5.48, "r²SCAN+rVV10 with spin–orbit coupling": -5.57}, "above_the_valence_band_eV": {"HSE06": 0.68, "screened hybrid": 0.9, "r²SCAN+rVV10": 0.42, "rev-vdW-DF2": 0.28, "r²SCAN+rVV10 with spin–orbit coupling": 0.27}, "below_the_conduction_band_eV": {"HSE06": 0.52, "screened hybrid": 0.92, "r²SCAN+rVV10": 0.42, "rev-vdW-DF2": 0.18, "r²SCAN+rVV10 with spin–orbit coupling": 0.42}, "notes_on_the_results": {"caution": ["At the charge -2, r²SCAN+rVV10 has another shape or spin than HSE06, and rev-vdW-DF2 starts from that."]}}], "agreement_of_the_methods": "HSE06, r²SCAN+rVV10 and rev-vdW-DF2 agree on the sign of the formation energy from the elements, and span 0.54 eV, or 11% of the largest. HSE06, screened hybrid, r²SCAN+rVV10 and rev-vdW-DF2 agree on its charge at mid-gap, though a level lies close to there. From the vacuum, the 2 functionals' (+2/+1) levels span 0.15 eV, or 12% of HSE06's gap. From the vacuum, the 2 functionals' (+1/0) levels span 0.04 eV, or 3% of HSE06's gap. From the vacuum, the 4 functionals' (0/-1) levels span 0.36 eV, or 30% of HSE06's gap. From the vacuum, the 4 functionals' (-1/-2) levels span 0.43 eV, or 36% of HSE06's gap. From the vacuum, the 4 functionals' (+2/0) levels span 0.09 eV, or 7% of HSE06's gap. From the vacuum, the 4 functionals' (0/-2) levels span 0.11 eV, or 9% of HSE06's gap.", "states": [{"charge": 2, "method": "HSE06", "net_spin_μB": 0, "structure": "One Se lies 0.39 Å outwards and 1.09 Å sideways from a site of Se, with 1 Se at 2.37 Å and 2 Zr at 2.73 and 2.84 Å. One Se lies 0.11 Å from the sheet's middle plane, bridging two atoms, with 1 Se at 2.39 Å, 1 Zn at 2.47 Å and 2 Zr at 2.84 Å. One Zn lies 0.68 Å along the normal and 0.81 Å sideways from a site of Zr, with 4 Se at 2.42 (×2), 2.47 and 2.50 Å and 2 Zr at 3.17 and 3.20 Å. From it, that site's other neighbours are 1 Se at 3.53 Å. A site of Se is empty, and around it Zr–Zr is 4.13 Å, against 3.79 Å in the perfect sheet. Of the host's atoms, these have drawn apart: Se–Zr from 2.69 to 3.30 Å. The sheet bends by 0.3 Å across the cell.", "Bader_charges_e": ["Se -0.46", "Se -0.60", "Zn +0.78"], "one_electron_levels_in_the_gap_eV": {"HSE06": [], "r²SCAN+rVV10 with spin–orbit coupling": []}, "charge_correction_eV": 1.63, "nearest_atoms": ["Se -1.23 -1.88 1.91", "Se -0.07 0.93 -0.10", "Zn 1.95 -0.28 -0.82", "Se -2.47 -3.89 1.66", "Se 1.11 2.17 1.56", "Se 3.36 1.38 -1.88", "Se 1.28 -2.29 -2.01", "Se 3.12 -1.03 1.25", "Zr -2.72 0.07 0.48", "Zr -0.54 -3.20 -0.37", "Zr -0.72 3.68 0.26", "Zr 5.03 0.12 -0.19", "Zr 3.20 -3.18 -0.28", "Se -2.58 2.37 1.81", "Se 1.28 -4.24 1.28", "Se -4.65 -1.02 1.76", "Se -2.54 -1.77 -1.47", "Se 1.10 4.46 -1.48", "Se -4.34 1.22 -1.28", "Se 5.09 -2.05 -1.80", "Se -2.58 4.44 -1.40", "Zr 3.19 3.41 -0.14", "Zr -4.52 -3.10 -0.08"], "next_states_found": [{"higher_by_eV": {"HSE06": 0.04}, "net_spin_μB": 0, "structure": "One Se lies 0.15 Å along the normal and 1.25 Å sideways from a site of Zr, with 2 Se at 2.36 Å, 1 Zn at 2.49 Å and 2 Zr at 3.12 Å. From it, that site's other neighbours are 3 Se at 3.69 and 3.88 (×2) Å. One Zn lies 0.76 Å along the normal and 1.01 Å sideways from a site of Zr, with 4 Se at 2.38 (×2) and 2.50 (×2) Å and 2 Zr at 3.08 Å. A site of Se is empty, and around it Zr–Zr is 4.21 Å, against 3.79 Å in the perfect sheet. Those two sites are 2.69 Å apart. The sheet bends by 0.3 Å across the cell."}]}, {"charge": 1, "method": "HSE06", "net_spin_μB": 1, "structure": "One Se lies 1.26 Å inwards and 0.65 Å sideways from a site of Se, with 1 Se at 2.38 Å, 1 Zn at 2.48 Å and 2 Zr at 2.82 and 2.92 Å. One Zn lies 0.74 Å along the normal and 0.85 Å sideways from a site of Zr, with 4 Se at 2.40, 2.42, 2.48 and 2.51 Å and 2 Zr at 3.15 Å. From it, that site's other neighbours are 2 Se at 3.49 and 3.95 Å. Those two sites are 2.69 Å apart. The sheet bends by 0.3 Å across the cell.", "largest_moments_μB": ["Se 0.58", "Se 0.18", "Se 0.05"], "Bader_charges_e": ["Se -0.51", "Zn +0.78"], "one_electron_levels_in_the_gap_eV": {"HSE06": ["0.68: down, empty, 81% on Se, 19% on Zr"]}, "charge_correction_eV": 0.41, "nearest_atoms": ["Se -0.47 0.38 -0.27", "Zn 1.55 -0.96 -0.84", "Se 0.71 1.55 1.44", "Se 0.77 -3.00 -1.85", "Se 2.94 0.70 -1.92", "Se 2.70 -1.61 1.29", "Zr -1.17 3.06 0.22", "Zr -3.11 -0.59 0.50", "Se -1.21 -1.87 1.85", "Zr 4.60 -0.53 -0.21", "Zr 2.71 -3.82 -0.18", "Se -2.99 1.77 1.78", "Se -2.96 -2.48 -1.39", "Se 4.62 -2.73 -1.75", "Se -4.75 0.56 -1.30", "Se 0.66 3.84 -1.55", "Se -3.02 3.82 -1.44", "Zr -1.06 -3.83 -0.05", "Zr 2.78 2.79 -0.24"], "next_states_found": [{"higher_by_eV": {"HSE06": 0.51}, "net_spin_μB": 1, "structure": "One Se lies 0.38 Å outwards and 1.10 Å sideways from a site of Se, with 1 Se at 2.38 Å and 2 Zr at 2.72 and 2.84 Å. One Se lies 0.11 Å from the sheet's middle plane, bridging two atoms, with 1 Se at 2.41 Å, 1 Zn at 2.46 Å and 2 Zr at 2.82 and 2.85 Å. One Zn lies 0.66 Å along the normal and 0.82 Å sideways from a site of Zr, with 4 Se at 2.42 (×2), 2.46 and 2.50 Å and 2 Zr at 3.16 and 3.19 Å. From it, that site's other neighbours are 1 Se at 3.51 Å. A site of Se is empty, and around it Zr–Zr is 4.13 Å, against 3.79 Å in the perfect sheet. Of the host's atoms, these have drawn apart: Se–Zr from 2.69 to 3.26 Å. The sheet bends by 0.3 Å across the cell."}]}, {"charge": 0, "method": "HSE06", "net_spin_μB": 0, "structure": "One Zn lies 0.75 Å along the normal and 0.79 Å sideways from a site of Zr, with 4 Se at 2.41, 2.45, 2.54 and 2.57 Å and 2 Zr at 3.17 Å. From it, that site's other neighbours are 2 Se at 3.09 and 3.91 Å. Of the host's atoms, these have drawn together: Se–Se from 3.82 to 2.41 Å. The sheet bends by 0.4 Å across the cell.", "Bader_charges_e": ["Zn +0.81"], "one_electron_levels_in_the_gap_eV": {"HSE06": [], "r²SCAN+rVV10 with spin–orbit coupling": []}, "nearest_atoms": ["Zn 0.00 0.00 -0.78", "Se -2.12 1.46 -0.76", "Se -0.82 2.33 1.08", "Se -0.78 -2.09 -1.68", "Se 1.44 1.57 -1.98", "Se 1.26 -0.64 1.33", "Se -2.65 -0.88 1.96", "Zr 3.10 0.40 -0.25", "Zr 1.20 -2.87 -0.09", "Se 3.11 -1.84 -1.72", "Zr -2.55 -2.81 0.28", "Zr -4.44 0.32 0.58", "Zr 1.27 3.73 -0.39", "Zr -2.67 3.99 0.07"], "next_states_found": [{"higher_by_eV": {"HSE06": 0.22}, "net_spin_μB": 0, "structure": "One Zn lies 0.12 Å along the normal and 0.65 Å sideways from a site of Zr, with 4 Se at 2.46, 2.49, 2.51 and 2.53 Å and 3 Zr at 3.18, 3.31 and 3.50 Å. From it, that site's other neighbours are 2 Se at 3.48 and 3.97 Å. Of the host's atoms, these have drawn together: Se–Se from 3.79 to 2.38 Å. Of the host's atoms, these have drawn apart: Se–Zr from 2.69 to 3.45 Å. The sheet bends by 0.3 Å across the cell."}]}, {"charge": -1, "method": "HSE06", "net_spin_μB": 1, "structure": "One Zn lies 0.37 Å along the normal and 0.49 Å sideways from a site of Zr, with 5 Se at 2.50, 2.53, 2.57, 2.65 and 2.70 Å and 2 Zr at 3.30 and 3.38 Å. From it, that site's other neighbours are 1 Se at 3.49 Å. Around a taken site of Zr, Se–Se has closed from 3.82 to 3.12 Å. The sheet bends by 0.3 Å across the cell.", "largest_moments_μB": ["Se 0.42", "Se 0.38"], "Bader_charges_e": ["Zn +0.85"], "one_electron_levels_in_the_gap_eV": {"HSE06": ["0.88: down, empty, 75% on Se, 22% on Zr"], "r²SCAN+rVV10 with spin–orbit coupling": []}, "charge_correction_eV": 0.42, "nearest_atoms": ["Zn 0.00 0.00 -0.37", "Se -0.48 2.14 1.21", "Se -2.23 1.19 -1.19", "Se -0.54 -2.15 -1.54", "Se 1.60 1.28 -1.85", "Se 1.53 -0.90 1.49", "Se -2.46 -1.05 1.86", "Zr 3.29 0.15 -0.16", "Zr 1.39 -3.06 -0.01", "Zr 1.42 3.41 -0.26", "Zr -2.35 -3.04 0.24", "Zr -4.20 0.11 0.39", "Zr -2.42 3.55 0.04", "Se 3.32 -2.08 -1.64"], "next_states_found": [{"higher_by_eV": {"HSE06": 0.01}, "net_spin_μB": 1, "structure": "One Zn lies 0.61 Å along the normal and 0.29 Å sideways from a site of Zr, with 4 Se at 2.51 (×2), 2.53 and 2.65 Å and 2 Zr at 3.48 Å. From it, that site's other neighbours are 2 Se at 3.38 Å."}, {"higher_by_eV": {"HSE06": 0.02}, "net_spin_μB": 1, "structure": "One Zn lies on a site of Zr, with 6 Se at 2.71 (×2) and 2.72 (×4) Å."}]}, {"charge": -2, "method": "HSE06", "net_spin_μB": 0, "structure": "One Zn lies 0.59 Å along the normal and 0.27 Å sideways from a site of Zr, with 4 Se at 2.51 (×2), 2.54 and 2.65 Å and 2 Zr at 3.49 Å. From it, that site's other neighbours are 2 Se at 3.35 Å.", "Bader_charges_e": ["Zn +0.89"], "one_electron_levels_in_the_gap_eV": {"HSE06": [], "r²SCAN+rVV10 with spin–orbit coupling": []}, "charge_correction_eV": 1.68, "nearest_atoms": ["Zn 0.00 0.00 -0.57", "Se -1.53 -0.88 1.41", "Se 0.31 -2.23 -1.68", "Se -1.77 1.39 -1.68", "Se 2.08 1.20 -1.40", "Se 2.21 -1.10 1.70", "Se 0.15 2.47 1.70", "Zr -1.59 -3.07 -0.05", "Zr -3.45 0.16 -0.05", "Zr 3.90 0.09 0.18", "Zr 2.03 3.34 0.18", "Zr 2.13 -3.09 0.09", "Zr -1.61 3.40 0.09"], "next_states_found": [{"higher_by_eV": {"HSE06": 0.01}, "net_spin_μB": 0, "structure": "One Zn lies on a site of Zr, with 6 Se at 2.71 (×3), 2.72 (×2) and 2.74 Å."}]}], "lowest_neutral_shapes_of_the_search": [{"method": "r²SCAN+rVV10, roughly, in the small cell", "above_the_lowest_eV": 0.0, "net_spin_μB": 0, "structure": "One Zn lies 0.65 Å along the normal and 0.81 Å sideways from a site of Zr, with 4 Se at 2.40, 2.43, 2.52 and 2.61 Å and 2 Zr at 3.14 and 3.16 Å. From it, that site's other neighbours are 2 Se at 2.97 and 3.79 Å. Of the host's atoms, these have drawn together: Se–Se from 3.82 to 2.43 Å. The sheet bends by 0.2 Å across the cell."}, {"method": "r²SCAN+rVV10, roughly, in the small cell", "above_the_lowest_eV": 0.05, "net_spin_μB": 0, "structure": "One Zn lies 0.55 Å along the normal and 0.48 Å sideways from a site of Zr, with 4 Se at 2.44, 2.48, 2.50 and 2.52 Å and 2 Zr at 3.34 and 3.43 Å. From it, that site's other neighbours are 2 Se at 3.49 and 3.97 Å. Of the host's atoms, these have drawn together: Se–Se from 3.79 to 2.41 Å. Of the host's atoms, these have drawn apart: Se–Zr from 2.69 to 3.53 Å. The sheet bends by 0.2 Å across the cell."}, {"method": "r²SCAN+rVV10, roughly, in the small cell", "above_the_lowest_eV": 0.05, "net_spin_μB": 0, "structure": "One Zn lies 0.11 Å along the normal and 0.64 Å sideways from a site of Zr, with 4 Se at 2.46, 2.49 (×2) and 2.54 Å and 3 Zr at 3.19, 3.35 and 3.45 Å. From it, that site's other neighbours are 2 Se at 3.38 and 3.95 Å. Of the host's atoms, these have drawn together: Se–Se from 3.79 to 2.41 Å. Of the host's atoms, these have drawn apart: Se–Zr from 2.69 to 3.49 Å. The sheet bends by 0.2 Å across the cell."}, {"method": "r²SCAN+rVV10, roughly, in the small cell", "above_the_lowest_eV": 0.37, "net_spin_μB": 0, "structure": "One Zn lies 0.20 Å along the normal and 0.26 Å sideways from a site of Zr, with 5 Se at 2.58, 2.60 (×3) and 2.62 Å and 2 Zr at 3.56 Å. From it, that site's other neighbours are 1 Se at 3.26 Å. The sheet bends by 0.2 Å across the cell."}], "run_times": ["r²SCAN+rVV10 single point in our DFT code (36 atoms): 15 s on 4 vCPUs (AMD EPYC).", "r²SCAN+rVV10 rough relaxations of the search, up to eight in turn, in our DFT code, 17 runs (36 atoms): 51 to 1,233 s each on 4 vCPUs (AMD EPYC 9755).", "relaxations with a learned potential, and not DFT (36 atoms): 3 s on one shared H100.", "r²SCAN+rVV10 single point in our DFT code, 6 runs (108 atoms): 42 to 187 s each on 16 vCPUs (AMD EPYC, AMD EPYC 9755, Intel Xeon 6975P-C).", "r²SCAN+rVV10 relaxation in our DFT code, 19 runs (108 atoms): 199 to 819 s each on 16 vCPUs (AMD EPYC 9755, Intel Xeon 6975P-C, Intel Xeon Platinum 8375C).", "HSE06 single point in our DFT code (108 atoms): 16 s on one H200.", "HSE06 relaxation in our DFT code, 19 runs (108 atoms): 13 to 64 s each on one H100.", "HSE06 search for a lower electronic state in our DFT code, 8 runs (108 atoms): 37 to 64 s each on one H100.", "r²SCAN+rVV10 search for a lower electronic state in our DFT code, 6 runs (108 atoms): 363 to 798 s each on 16 vCPUs (AMD EPYC 9755, Intel Xeon 6975P-C).", "screened hybrid single point in our DFT code (108 atoms): 32 s on one H200.", "screened hybrid single point with a search for a lower electronic state in our DFT code, 5 runs (108 atoms): 53 to 116 s each on one H100.", "rev-vdW-DF2 single point in our DFT code (108 atoms): 57 s on 16 vCPUs (AMD EPYC).", "rev-vdW-DF2 relaxation with a search for a lower electronic state in our DFT code, 5 runs (108 atoms): 146 to 827 s each on 16 vCPUs (AMD EPYC 9755).", "r²SCAN+rVV10 spin–orbit single point in our DFT code (108 atoms): 15 s on one H200.", "r²SCAN+rVV10 spin–orbit single point with a search for a lower electronic state in our DFT code, 4 runs (108 atoms): 22 to 71 s each on one H100."]}